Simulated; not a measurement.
{"formula": "Ga5P3Se3", "space_group": "Pmm2", "property": "self-trapping of a carrier as a small polaron", "of": {"carrier": "electron"}, "method": {"name": "r²SCAN supercell at one k-point, searched from several distortions in PBEsol, with the carrier's self-interaction avoided by taking its energy from an orbital of the distorted, neutral cell and its forces from a run with a twentieth of it, and corrected for the cell's size", "program": "VASP 6.6.1, with our DFT code for the permittivities, and pydefect 0.10.1 for the correction", "known_error": "In 34 cases in oxides and halides, of which only three were free holes, it agreed with measurement on whether a carrier traps itself."}, "notes": ["A starting distortion around a single atom was calculated for Ga, and for no other element.", "Only a few of the crystal's bonds and sites were distorted, so a trap elsewhere isn't ruled out."], "values": {"trapping_energy_eV": 0.0}, "structure": {"cell": {"a": 3.86, "b": 11.578, "c": 5.509}, "sites": [["Ga", "1a", 0, 0, 0], ["Ga", "2g", 0, 0.3365, 0.0084], ["Ga", "2h", 0.5, 0.1632, 0.4969], ["P", "1c", 0.5, 0, 0.7516], ["P", "2g", 0, 0.1667, 0.2493], ["Se", "1b", 0, 0.5, 0.2591], ["Se", "2h", 0.5, 0.3412, 0.7306]], "relaxed_in": "r²SCAN", "starting_structure": "a calculated one, made by putting other elements into a structure from the Materials Project or the Crystallography Open Database and relaxing it with the learned potential PET-OMat"}, "ground_state": {"method": "r²SCAN", "program": "our DFT code", "energy_above_hull_meV_per_atom": 6, "magnetic_order": "none"}, "notes_on_the_results": {"notes": ["The supercell has 55 atoms, and its images lie 9.5 Å apart. In that cell, at one mean-value k-point, away from Γ, VASP relaxed four starting distortions with PBEsol, in which none bound the electron, and then the likeliest of them with r²SCAN. In r²SCAN, at that k-point, the undistorted cell's lowest empty orbital is 69% on Ga, 20% on Se and 11% on P, counting only what lies within spheres about the atoms, which would miss much of it if it is s-like.", "No self-trapped electron was found. Held on a single Ga (one with 1 P and 3 Se neighbours), it costs 0.67 eV more than a free electron at the conduction-band bottom, and is on the verge of spreading out. So the trapping energy is given as 0. A large polaron, wider than the cell, isn't ruled out.", "The remaining notes are on the crystal's structure and ground state.", "At its size, the gap in r²SCAN is typically 20 to 40% too narrow, by our tests, and can be under half the real one."]}, "run_times": {"this_property": ["Our DFT code, r²SCAN single point (11 atoms, 32 k-points): 10 s on 4 vCPUs (AMD EPYC).", "Our DFT code, r²SCAN DFPT Γ-point phonons, permittivity and Born charges with their ground state (11 atoms, 100 k-points, 384-point k-mesh for the density and further k-points of its own for the field's response): 87 s on 16 vCPUs (AMD EPYC).", "pydefect, finite-size charge corrections: 2 s on 4 vCPUs (AMD EPYC)."]}}